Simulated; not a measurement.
{"formula": "Ag2UW2O10", "space_group": "Pnma", "property": "orbital make-up of the electronic states", "method": {"name": "r²SCAN, with Löwdin's projections of the states", "program": "our DFT code", "known_error": "In our tests on 61 crystals, our DFT code and VASP agreed within 0.05 eV on a centre and 1 point on a share nine times in ten, but another choice of orbitals often changes a share by 10 to 60% of itself, and typically moves a centre by 0.1 eV, or by 0.3 for an early metal's d and 0.7 for a metal's p."}, "notes": ["Our DFT code projects the states on free atoms' orbitals, made orthogonal by Löwdin's method, and our own script averages over energy, so counts and shares are approximate.", "A shell's centre is the mean energy of the middle 80% of its filled states, over all its element's atoms, and its marks are the means around their 10% and 90% points. Its count includes its share of the bonds, so a formally empty shell has one too.", "What a shell has below the lowest energy that is counted, as in the 2s bands of N, O and F, is left out, so its count can be short.", "Energies are from the valence-band top, and states are counted down to −12 eV. A shell may have gaps between its marks, so its centre is a mean and needn't be a level. Weight in a distant band can pull a mark far out, and the centre too.", "In reality the 5f states of U are much changed by spin–orbit coupling and by correlation, which are left out, so their figures are only a rough guide.", "The shares of the highest filled and the lowest empty state are means over any states that are degenerate with them. Those within 0.3 eV can differ, since a flatter band nearby can outweigh that state.", "The rest of the states lies in shells that aren't named, such as most elements' outer s, or in no orbital, as between the atoms. Most metals' empty p shells aren't projected on, so their neighbours' counts and shares take in part of that weight.", "The d shell of U is wide enough to take in part of the neighbours' states, so its weight in the filled states can be too high.", "These states are calculated without spin–orbit coupling, which would split W 5d.", "The remaining notes are on the crystal's structure and ground state.", "Where empty 5f levels set the gap, that in r²SCAN can be far narrower than a hybrid functional's, and we haven't tested it against measurement.", "With spin–orbit coupling a gap in r²SCAN is usually too narrow, so it needn't be nearer the real one than the gap without."], "caution": "The crystal's structure or ground state is in some doubt; see the notes after the results.", "values": {"filled_shells": {"Ag 4d": {"electrons_per_atom": 9.9, "centre_eV": -1.51, "lower_mark_eV": -3.3, "upper_mark_eV": -0.7}, "U 6d": {"electrons_per_atom": 1.6, "centre_eV": -4.4, "lower_mark_eV": -6.1, "upper_mark_eV": -2.8}, "U 5f": {"electrons_per_atom": 2.6, "centre_eV": -2.72, "lower_mark_eV": -4.2, "upper_mark_eV": -1.1}, "W 5d": {"electrons_per_atom": 3.1, "centre_eV": -5.34, "lower_mark_eV": -6.8, "upper_mark_eV": -2.5}, "O 2p": {"electrons_per_atom": 4.7, "centre_eV": -3.64, "lower_mark_eV": -6.0, "upper_mark_eV": -1.6}}, "shares_within_0.3_eV_of_the_valence_band_top_percent": {"Ag 4d": 60, "O 2p": 29, "W 5d": 7, "the rest": 3}, "shares_within_0.3_eV_of_the_conduction_band_bottom_percent": {"U 5f": 93, "O 2p": 3, "W 5d": 2, "the rest": 1}, "shares_of_the_highest_filled_state_percent": {"Ag 4d": 57, "O 2p": 36, "W 5d": 4, "the rest": 3}, "shares_of_the_lowest_empty_state_percent": {"U 5f": 77, "W 5d": 14, "O 2p": 7, "the rest": 1}}, "structure": {"cell": {"a": 8.653, "b": 7.569, "c": 12.351}, "sites": [["Ag", "4c", 0.1686, 0.25, 0.1973], ["Ag", "4c", 0.3107, 0.25, 0.6854], ["U", "4c", 0.477, 0.25, 0.9999], ["W", "8d", 0.1507, 0.5003, 0.9187], ["O", "4c", 0.1834, 0.25, 0.9522], ["O", "4c", 0.3575, 0.25, 0.4256], ["O", "4c", 0.4645, 0.25, 0.147], ["O", "4c", 0.4948, 0.25, 0.8543], ["O", "8d", 0.0614, 0.518, 0.0927], ["O", "8d", 0.1518, 0.0219, 0.494], ["O", "8d", 0.213, 0.0097, 0.7845]], "relaxed_in": "r²SCAN", "starting_structure": "a measured one from the Crystallography Open Database"}, "ground_state": {"method": "r²SCAN", "program": "our DFT code", "energy_above_hull_meV_per_atom": 0, "magnetic_order": "none"}, "notes_on_the_results": {"notes": ["The remaining notes are on the crystal's structure and ground state.", "The ground state's band edges weren't searched for again with spin–orbit coupling, so its gap with that may be too wide."]}, "run_times": {"this_property": ["Our DFT code, r²SCAN single point with density of states (60 atoms, 36 k-points, 280-point k-mesh for the density of states): 2.3 min on 16 vCPUs (AMD EPYC)."]}}